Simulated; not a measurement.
{"formula": "HgGa4P4Se", "space_group": "R3m", "property": "point defect", "of": {"defect": "Ga on Hg's site"}, "method": {"name": "HSE06 supercell at one k-point, with the atoms held where r²SCAN left them after a search in PBEsol, and corrected for its size", "program": "VASP 6.6.1, with our DFT code for the band gap and the permittivities, and pydefect 0.10.1 for the correction"}, "notes": ["Charges from +1 to −1 were calculated, in a supercell of 70 atoms whose images lie 10.3 Å apart. There, at one mean-value k-point, away from Γ, VASP relaxed twelve defect structures with PBEsol, and then, with r²SCAN, the best at each charge that the defect held. A relaxation stops, often at its first step in the second functional, once it is predicted to gain under 4 meV more in the first or 8 meV in the second, and that gain is counted. One that runs out of steps may have up to 50 meV left. The size correction (after Kumagai and Oba) uses a static permittivity of 12.9 to 14.5 by axis.", "Only the nearest neighbours are listed, so longer bonds may be left out.", "A shallow level's depth isn't the hybrid's own, since the model takes its mass and permittivity from the study in r²SCAN.", "The remaining notes are on the crystal's structure and ground state.", "With spin–orbit coupling a gap in r²SCAN is usually too narrow, so it needn't be nearer the real one than the gap without."], "caution": "The crystal's structure or ground state is in some doubt; see the notes after the results.", "structure": {"cell": {"a": 3.904, "c": 49.27}, "sites": [["Hg", "3a", 0, 0, 0], ["Ga", "3a", 0, 0, 0.1919], ["Ga", "3a", 0, 0, 0.398], ["Ga", "3a", 0, 0, 0.5885], ["Ga", "3a", 0, 0, 0.795], ["P", "3a", 0, 0, 0.0494], ["P", "3a", 0, 0, 0.2399], ["P", "3a", 0, 0, 0.4461], ["P", "3a", 0, 0, 0.843], ["Se", "3a", 0, 0, 0.6374]], "relaxed_in": "r²SCAN", "starting_structure": "a calculated one, made by putting other elements into a structure from the Materials Project or the Crystallography Open Database and relaxing it with the learned potential PET-OMat"}, "values": {"host_band_gap_eV": 1.63, "stable_charges": [1, 0], "transition_levels": [{"charges": "+1/0", "above_valence_band_eV": 1.63, "below_conduction_band_eV": 0.0, "kind": "shallow donor"}]}, "ground_state": {"method": "r²SCAN", "program": "our DFT code", "energy_above_hull_meV_per_atom": 29, "magnetic_order": "none"}, "notes_on_the_results": {"notes": ["VASP then ran HSE06 on three of the defect's structures and on the perfect cell, with the atoms held. Those are the states that were stable in r²SCAN or might become so, and the hybrid hasn't tested any other charge. The valence-band top is the perfect cell's highest level, moved by r²SCAN's step from its k-point to the true top, and the gap of 1.6 eV is HSE06's by our DFT code. These values leave out spin–orbit coupling, which narrows the ground state's gap by 0.11 eV.", "As the Fermi level rises through the gap, the defect's charge goes from +1 to 0. (+1/0) is shallow: no deeper state of its electron was found, and a hydrogen-like model with a calculated band mass of 0.13 free-electron masses binds it by under 0.01 eV. No negative state was found to be stable in the gap (though the crossing (+1/−1) lies only 0.12 eV inside the conduction band).", "Counting from the valence-band top, the study from r²SCAN's energies, in the same gap, has (+1/0) shallow, under 0.01 eV from the conduction-band bottom by a hydrogen-like model; (0/−1) at 1.63 eV.", "At a charge of +1, it has 3 Se at 2.41 Å and 1 P at 2.47 Å, where Hg had 1 P at 2.43 Å and 3 Se at 2.68 Å, and lies 0.3 Å off the site.", "The remaining notes are on the crystal's structure and ground state.", "Without spin–orbit coupling, a narrow gap in r²SCAN of a compound of Sb, Te, Hg or Tl can be too wide as well as too narrow."], "on_the_method": {"known_error": "This sort of defect wasn't checked systematically, but donors' levels deeper than 0.1 eV were 0.3 eV from measured ones on average, and anion vacancies' 0.5 eV."}}, "run_times": {"this_property": ["Our DFT code, r²SCAN single point (10 atoms, 49 k-points): 11 s on 4 vCPUs (AMD EPYC).", "Our DFT code, HSE06 single point with band energies (10 atoms, 100 k-points, bands at 2 k-points): 40 min on 16 vCPUs (AMD EPYC).", "Our DFT code, r²SCAN single point with band energies (10 atoms, 121 k-points, bands at 4 k-points): 13 s on 4 vCPUs (AMD EPYC).", "Our DFT code, r²SCAN DFPT Γ-point phonons, permittivity and Born charges with their ground state (10 atoms, 128 k-points, 1,024-point k-mesh for the density and further k-points of its own for the field's response): 2.3 min on 16 vCPUs (AMD EPYC).", "pydefect, finite-size charge corrections, 13 runs: 2 s each on 4 vCPUs, summing to 26 s.", "Its runs, timed or not, include those on the perfect crystal, and the semilocal search for the defect's structures."]}}